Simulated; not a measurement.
{"material": "Pb on GaN(0001)", "family": "contacts to nitride semiconductors", "design": {"semiconductor": "GaN", "face": "(0001)", "contact": "Pb"}, "name": "Pb on GaN(0001)", "semiconductor": "GaN", "semiconductor_face": "(0001)", "contact": "Pb", "contact_structure": "fcc", "contact_space_group": "Fm-3m", "spin": "none, so any magnetic order is left out", "terminating_element": null, "segregated_element": null, "method": "Periodic cells of alternating semiconductor and contact, each with two interfaces and its own orientation of the contact, which takes the strain. The learned potential PET-MAD chose each cell's endings and arrangement. Our DFT code then relaxed all but the semiconductor's middle in r²SCAN (PAW, 480 eV). A barrier joins r²SCAN's Fermi level to the bulk's HSE06 band edges through the electrostatic potential in that middle, with spin–orbit coupling in the valence edge. It is the named face's, and the interface energy is the mean of that face's and the opposite one's. The interface energy is against the bulk semiconductor and the strained contact, whose strain energy is the learned potential's, at the chemical potentials given, which are in the middle of any range that is left free, and against the pure element for any added atoms. That with no reservoir has each cell at the potentials that favour it least, of those that the two crystals allow. A relaxation has settled once its forces are under 0.12 eV/Å and the next step promises under 0.03 eV, or once they are under 0.35 eV/Å and two steps have gained under 0.03 eV.", "check_against_measurements": {"summary": "This method failed its comparison with measurements on such contacts. Against published electron barriers of 13 contacts on GaN and AlN, it was 1.16 eV off (root mean square), though studies of n-type and p-type layers differ by more than that among themselves. Within one study, the difference between two contacts was 1.00 eV off, which is worse than the 0.42 eV of predicting none. AlGaN₂, BN, most compounds and interface energies are unchecked. That comparison came before the search was made to favour stoichiometric faces, and a rerun of most of its cases was still worse than predicting none. The calculated gaps of GaN and AlN are 3.15 and 5.61 eV, against a measured 3.43 (Liu et al., MRS Proceedings) and 6.02 (Physical Review B 82, 075208, 2010). So these values are this method's, and aren't known to be a real contact's.", "properties": {}}, "notes": ["with one cell, the barrier is that of the arrangement found, and another search could give a different one", "on this polar face the barrier is rough, as the potential's slope in the semiconductor's middle is followed in a straight line to the face", "every interface is clean and at 0 K; the search lets the outer 3 to 4 Å of each crystal mix, which for a reactive metal can take up most or all of the contact, as that may be only 11 Å thick", "the search is short and can miss the lowest arrangement, and the barriers have no image lowering or band bending", "the k-mesh is shifted to leave out the zone's centre, so states at a band's very edge aren't sampled; a negative barrier means that the Fermi level lies in the band, and its size is rough", "VASP supplied the band edges' small steps from the k-mesh to the true extrema, and the spin–orbit shift", "in choosing the cells, any more or less N than a stoichiometric face has was priced at whichever end of the semiconductor's range of chemical potentials favours it least", "the search could add or remove outer atoms, so the element that meets the contact needn't be the one that usually ends this face"], "electron_barrier_eV": 0.8, "hole_barrier_eV": 2.35, "hse06_band_gap_eV": 3.15, "interface_energy_J_per_m2": 1.37, "interface_energy_with_no_reservoir_J_per_m2": 1.37, "values_are": "means over the cells", "cells_without_a_result": 0, "barrier_standard_error_eV": 0.27, "barrier_standard_error_is": "from the 0.27 eV by which such a contact's cells usually scatter", "chemical_potentials_against_the_elements_eV": {"Ga": -0.65, "N": -0.65, "Pb": 0.0}, "cells": [{"contact_face": "(111)", "contact_strains_percent": [4.2, 4.2], "area_angstrom2": 35.2, "formula": "Ga36N36Pb16", "electron_barrier_eV": 0.8, "hole_barrier_eV": 2.35, "interface_energy_J_per_m2": 1.37, "rough_electron_barrier_at_the_opposite_face_eV": 1.53, "k_mesh": [6, 6, 1], "largest_force_eV_per_angstrom": 0.112, "relaxation_settled": true, "thickest_mixed_layer_angstrom": 0.0, "contact_atoms": 16, "contact_atoms_over_3.6_angstrom_from_the_semiconductors": 9, "structure_from_the_learned_potential": {"lattice_angstrom": [[6.377, 0.0, 0.0], [-3.188, 5.523, 0.0], [1.928, 0.54, 38.068]], "species": ["Pb", "Pb", "Pb", "Pb", "Pb", "Pb", "Pb", "N", "N", "N", "N", "Ga", "Ga", "Ga", "Ga", "N", "N", "N", "N", "Ga", "Ga", "Ga", "Ga", "N", "N", "N", "N", "Ga", "Ga", "Ga", "Ga", "N", "N", "N", "N", "Ga", "Ga", "Ga", "Ga", "N", "N", "N", "N", "Ga", "Ga", "Ga", "Ga", "N", "N", "N", "N", "Ga", "Ga", "Ga", "Ga", "N", "N", "N", "N", "Ga", "Ga", "Ga", "Ga", "N", "N", "N", "N", "Ga", "Ga", "Ga", "Ga", "N", "N", "N", "N", "Ga", "Ga", "Ga", "Ga", "Pb", "Pb", "Pb", "Pb", "Pb", "Pb", "Pb", "Pb", "Pb"], "cartesian_positions_angstrom": [[2.392, 3.242, -16.516], [-0.806, 5.069, -16.518], [5.574, 1.398, -16.519], [1.589, 2.745, -13.022], [3.211, 0.0, -13.022], [-3.176, 5.508, -13.001], [-1.591, 2.761, -13.002], [3.19, -0.0, -10.676], [1.598, 2.762, -10.675], [0.003, 0.001, -10.668], [-1.591, 2.761, -10.668], [3.191, 1.841, -10.054], [1.596, 4.602, -10.054], [0.005, 1.842, -10.05], [-1.589, 4.604, -10.05], [3.191, 1.841, -8.096], [1.596, 4.603, -8.096], [0.003, 1.842, -8.094], [-1.592, 4.603, -8.094], [0.002, 0.001, -7.46], [3.191, 0.001, -7.46], [-1.592, 2.762, -7.46], [1.597, 2.762, -7.46], [0.001, -0.0, -5.506], [4.784, 2.761, -5.506], [0.002, 5.523, -5.506], [1.596, 2.762, -5.506], [1.596, 4.603, -4.869], [3.19, 1.841, -4.87], [-1.592, 4.603, -4.87], [0.002, 1.841, -4.87], [1.594, 4.602, -2.917], [3.188, 1.841, -2.917], [-1.594, 4.602, -2.917], [0.0, 1.841, -2.917], [0.0, 0.0, -2.277], [4.783, 2.761, -2.277], [0.0, 5.522, -2.277], [1.594, 2.761, -2.277], [0.0, 0.0, -0.32], [4.783, 2.761, -0.32], [0.0, 5.522, -0.32], [1.594, 2.761, -0.32], [1.594, 4.602, 0.32], [3.188, 1.841, 0.32], [-1.594, 4.602, 0.32], [0.0, 1.841, 0.32], [1.594, 4.602, 2.277], [3.188, 1.841, 2.277], [-1.594, 4.602, 2.277], [0.0, 1.841, 2.277], [0.0, 0.0, 2.917], [4.783, 2.761, 2.917], [0.0, 5.522, 2.917], [1.594, 2.761, 2.917], [-0.002, -0.001, 4.882], [4.782, 2.758, 4.88], [-0.004, 5.521, 4.88], [1.593, 2.761, 4.88], [1.591, 4.602, 5.498], [3.187, 1.84, 5.497], [-1.597, 4.598, 5.498], [0.0, 1.841, 5.499], [3.185, 1.838, 7.469], [0.004, 1.841, 7.473], [-1.601, 4.592, 7.472], [1.587, 4.605, 7.472], [-0.004, -0.001, 8.076], [3.176, -0.0, 8.078], [1.598, 2.766, 8.081], [4.78, 2.75, 8.083], [6.37, -0.001, 10.053], [4.78, 2.733, 10.064], [3.158, -0.001, 10.055], [1.607, 2.776, 10.061], [1.58, 4.618, 10.686], [-1.612, 4.583, 10.683], [0.011, 1.838, 10.691], [3.181, 1.831, 10.742], [4.314, 0.23, 13.344], [1.174, 1.87, 13.362], [4.222, 3.812, 13.412], [2.214, 0.094, 16.07], [-1.016, 1.967, 16.067], [2.141, 3.77, 16.074], [0.055, 3.784, 18.935], [0.048, 0.105, 18.921], [3.248, 1.961, 18.933]]}, "structure_relaxed_in_r2scan": {"lattice_angstrom": [[6.377, 0.0, 0.0], [-3.188, 5.523, 0.0], [1.732, 0.557, 37.866]], "species": ["Pb", "Pb", "Pb", "Pb", "Pb", "Pb", "Pb", "N", "N", "N", "N", "Ga", "Ga", "Ga", "Ga", "N", "N", "N", "N", "Ga", "Ga", "Ga", "Ga", "N", "N", "N", "N", "Ga", "Ga", "Ga", "Ga", "N", "N", "N", "N", "Ga", "Ga", "Ga", "Ga", "N", "N", "N", "N", "Ga", "Ga", "Ga", "Ga", "N", "N", "N", "N", "Ga", "Ga", "Ga", "Ga", "N", "N", "N", "N", "Ga", "Ga", "Ga", "Ga", "N", "N", "N", "N", "Ga", "Ga", "Ga", "Ga", "N", "N", "N", "N", "Ga", "Ga", "Ga", "Ga", "Pb", "Pb", "Pb", "Pb", "Pb", "Pb", "Pb", "Pb", "Pb"], "cartesian_positions_angstrom": [[2.518, 3.32, -16.395], [-0.989, 5.194, -16.381], [5.32, 1.104, -16.611], [1.534, 2.706, -13.009], [3.252, 0.049, -13.015], [-3.139, 5.543, -13.008], [-1.639, 2.765, -13.009], [3.186, 0.009, -10.678], [1.586, 2.772, -10.678], [-0.002, 0.014, -10.674], [-1.604, 2.77, -10.676], [3.181, 1.85, -10.053], [1.593, 4.614, -10.058], [-0.009, 1.852, -10.052], [-1.598, 4.612, -10.058], [3.187, 1.845, -8.092], [1.596, 4.606, -8.096], [-0.001, 1.847, -8.091], [-1.592, 4.606, -8.095], [0.001, 0.004, -7.465], [3.189, 0.004, -7.464], [-1.596, 2.766, -7.463], [1.594, 2.766, -7.462], [-0.002, 0.004, -5.507], [4.779, 2.766, -5.506], [-0.002, 5.526, -5.506], [1.591, 2.765, -5.505], [1.592, 4.606, -4.873], [3.186, 1.844, -4.873], [-1.597, 4.606, -4.873], [-0.003, 1.845, -4.874], [1.594, 4.602, -2.917], [3.188, 1.841, -2.917], [-1.594, 4.602, -2.917], [0.0, 1.841, -2.917], [0.0, 0.0, -2.277], [4.783, 2.761, -2.277], [0.0, 5.522, -2.277], [1.594, 2.761, -2.277], [0.0, 0.0, -0.32], [4.783, 2.761, -0.32], [0.0, 5.522, -0.32], [1.594, 2.761, -0.32], [1.594, 4.602, 0.32], [3.188, 1.841, 0.32], [-1.594, 4.602, 0.32], [0.0, 1.841, 0.32], [1.594, 4.602, 2.277], [3.188, 1.841, 2.277], [-1.594, 4.602, 2.277], [0.0, 1.841, 2.277], [0.0, 0.0, 2.917], [4.783, 2.761, 2.917], [0.0, 5.522, 2.917], [1.594, 2.761, 2.917], [0.018, -0.001, 4.874], [4.8, 2.756, 4.875], [0.018, 5.52, 4.873], [1.614, 2.76, 4.872], [1.614, 4.599, 5.508], [3.206, 1.837, 5.51], [-1.575, 4.598, 5.506], [0.024, 1.841, 5.51], [3.226, 1.83, 7.469], [0.051, 1.841, 7.468], [-1.556, 4.59, 7.46], [1.636, 4.595, 7.464], [0.042, -0.005, 8.09], [3.228, -0.014, 8.1], [1.645, 2.763, 8.12], [4.824, 2.749, 8.093], [6.438, 0.0, 10.04], [4.839, 2.739, 10.048], [3.239, -0.024, 10.053], [1.667, 2.771, 10.101], [1.67, 4.624, 10.78], [-1.539, 4.58, 10.706], [0.056, 1.828, 10.694], [3.255, 1.82, 10.752], [3.972, 0.613, 13.31], [0.554, 2.073, 13.466], [3.889, 4.261, 13.336], [1.856, 0.262, 16.069], [-1.372, 2.308, 15.998], [1.735, 3.606, 16.058], [-0.086, 3.966, 18.894], [-0.363, -0.1, 18.776], [3.124, 2.133, 18.927]]}}], "run_times": ["structure search with the learned potential PET-MAD (88 atoms): 425 s on 16 vCPUs (AMD EPYC).", "r²SCAN relaxation in our DFT code (88 atoms): 130 s on 16 vCPUs (AMD EPYC).", "r²SCAN single point in our DFT code (88 atoms): 329 s on 16 vCPUs (AMD EPYC)."]}